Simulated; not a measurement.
{"formula": "LaAuSi2", "space_group": "Cmcm", "property": "orbital make-up of the electronic states", "method": {"name": "r²SCAN, with Löwdin's projections of the states", "program": "our DFT code", "known_error": "In our tests on 61 crystals, our DFT code and VASP agreed within 0.05 eV on a centre and 1 point on a share nine times in ten, but another choice of orbitals often changes a share by 10 to 60% of itself, and typically moves a centre by 0.1 eV, or by 0.3 for an early metal's d and 0.7 for a metal's p."}, "notes": ["Our DFT code projects the states on free atoms' orbitals, made orthogonal by Löwdin's method, and our own script averages over energy, so counts and shares are approximate.", "A shell's centre is the mean energy of the middle 80% of its filled states, over all its element's atoms, and its marks are the means around their 10% and 90% points. Its count includes its share of the bonds, so a formally empty shell has one too.", "Energies are from the Fermi level, and states are counted down to −12 eV, or −17 for La 5d and Si 3p. A shell may have gaps between its marks, so its centre is a mean and needn't be a level. Weight in a distant band can pull a mark far out, and the centre too.", "Densities of states are of both spins, and are converged to about 5%, except beside narrow peaks and in dips. Those at the Fermi level are averaged over about 0.1 eV, so beside a steep edge they take in its tail.", "The rest of the states lies in shells that aren't named, such as most elements' outer s, or in no orbital, as between the atoms. Most metals' empty p shells aren't projected on, so their neighbours' counts and shares take in part of that weight.", "The d shell of La is wide enough to take in part of the neighbours' states, so its weight in the filled states and at the Fermi level can be too high.", "The f shell of La is empty in the free atom, so its count is mixed in from other states, and its weight in the filled states and at the Fermi level depends much on the projection.", "These states are calculated without spin–orbit coupling, which would split Au 5d."], "caution": "The crystal's structure or ground state is in some doubt; see the notes after the results.", "values": {"filled_shells": {"La 5d": {"electrons_per_atom": 2.2, "centre_eV": -2.84, "lower_mark_eV": -8.3, "upper_mark_eV": -0.6}, "La 4f": {"electrons_per_atom": 0.2, "centre_eV": -1.92, "lower_mark_eV": -6.3, "upper_mark_eV": -0.3}, "Au 5d": {"electrons_per_atom": 9.4, "centre_eV": -6.23, "lower_mark_eV": -7.6, "upper_mark_eV": -4.3}, "Si 3p": {"electrons_per_atom": 2.9, "centre_eV": -3.73, "lower_mark_eV": -7.8, "upper_mark_eV": -1.1}}, "states_at_the_fermi_level_per_eV_per_atom": 0.28, "mean_states_per_eV_per_atom_in_ranges_from_the_fermi_level": {"−1.5 to 0 eV": 0.38, "−0.3 to 0 eV": 0.26, "0 to 0.3 eV": 0.3, "0 to 1.5 eV": 0.47}, "shares_at_the_fermi_level_percent": {"Si 3p": 37, "La 5d": 27, "La 4f": 8, "Au 5d": 8, "the rest": 20}, "states_at_the_fermi_level_per_eV_per_atom_of_its_element": {"La 5d": 0.3, "La 4f": 0.093, "Au 5d": 0.083, "Si 3p": 0.2}}, "structure": {"cell": {"a": 4.465, "b": 17.239, "c": 4.296}, "sites": [["La", "4c", 0, 0.1015, 0.25], ["Au", "4c", 0, 0.3233, 0.25], ["Si", "4c", 0, 0.4675, 0.25], ["Si", "4c", 0, 0.7532, 0.25]], "relaxed_in": "r²SCAN", "starting_structure": "a calculated one from the Alexandria database"}, "ground_state": {"method": "r²SCAN", "program": "our DFT code", "energy_above_hull_meV_per_atom": 50, "magnetic_order": "none"}, "notes_on_the_results": {"notes": ["Within 1.5 eV of the Fermi level the density of states, per eV and atom and averaged over about 0.1 eV, is highest (1.08) at the upper end of that range. Within 1.5 eV of the Fermi level it is lowest (0.26) at −0.05 eV.", "The remaining notes are on the crystal's structure and ground state.", "Another structure of this formula, one built by analogy with a form of LaAgSi₂, in space group Cmcm too but with its atoms arranged differently, lies 5 meV per atom below the crystal."]}, "run_times": {"this_property": ["Our DFT code, r²SCAN single point with density of states (8 atoms, 8×8×8 k-mesh, 15×15×15 k-mesh for the density of states): 36 s on 16 vCPUs (Intel Xeon)."]}}